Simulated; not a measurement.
{"formula": "Ti4O3N", "space_group": "Pm-3m", "property": "surface energy and work function", "of": {"face": "(1 1 0)", "termination": "half a plane of Ti2O2, with Ti2ON at 1.51 Å beneath it as cut"}, "method": {"name": "r²SCAN on a slab", "program": "dft", "known_error": "In our r²SCAN tests on four faces of Fe and Ni, work functions were 0.25 to 1.0 eV too low, and Fe's mean surface energy matched measurement; other magnets' are untested."}, "notes": ["Those differ slightly, which adds to the error of any difference between the runs, and can by itself fail a check.", "The slab was started in the crystal's magnetic order, and no other was tried at the face.", "The surface stress is rough: in our test on one face of a metal, it went from 0.8 to 1.9 N/m with the mesh and the thickness.", "The moments are sizes, for each element's outermost atoms, however deep those lie. Each is within a sphere whose radius is about 0.4 of its atom's shortest bond, so a change in that bond at the face changes the value by that alone.", "The cut leaves half of one plane on each side, and a face that ends in a whole plane can have very different values.", "The cut breaks 23.4 Ti–O (2.13 Å) and 7.8 Ti–N (2.13 Å) bonds per nm², for the two new faces together.", "The slab is bare and stoichiometric. A learned potential (PET-OMat) chose its cut and starting positions, from which r²SCAN relaxed it, with its middle held. A reconstruction may have been missed, and no other thickness was tried.", "The remaining notes are on the crystal's structure and ground state.", "Without a U, r²SCAN can turn an insulating oxide or halide with moments into a metal.", "r²SCAN can give a metal moments that are too large, or that the real one lacks, and can choose the wrong order."], "caution": "Some of these results are doubtful; see the notes after them.", "structure": {"cell": {"a": 4.262}, "sites": [["Ti", "1a", 0, 0, 0], ["Ti", "3c", 0, 0.5, 0.5], ["O", "3d", 0.5, 0, 0], ["N", "1b", 0.5, 0.5, 0.5]], "relaxed_in": "r²SCAN", "starting_structure": "an ordered model of a disordered alloy, made by putting other elements into a structure from the Materials Project or the Crystallography Open Database and relaxing it with the learned potential PET-OMat", "slab": {"atoms": 32, "thickness_A": 12.1, "surface_cell": {"a": 4.26, "b": 6.03, "gamma": 90.0}}}, "values": {"surface_energy_J_per_m2": null, "work_function_eV": 2.57, "tensile_surface_stress_averaged_over_directions_N_per_m": 3.0, "outer_atoms_move_out_from_slab_middle_A": {"Ti": -0.34, "O": -0.09}, "moment_within_spheres_of_topmost_atoms_μB": {"Ti": 0.08}, "their_moment_within_spheres_in_the_crystal_μB": {"Ti": 0.3}}, "ground_state": {"method": "r²SCAN", "program": "dft", "energy_above_hull_meV_per_atom": 207, "magnetic_order": "ferrimagnetic"}, "notes_on_the_results": {"notes": ["Relaxed in a learned potential, the crystal would itself distort in this face's cell. That may have lowered the surface energy by up to 0.26 J/m², so it isn't given as a value. The slab's free planes may have distorted too, so its other values are less sure."]}, "run_times": {"this_property": ["The learned potential PET-OMat, first guess at the structure, which DFT may not use (8 atoms): 7 s on 4 vCPUs (AMD EPYC).", "The learned potential PET-OMat, screening and relaxations of candidate slabs, 3 runs (at most 96 atoms): from 45 s (1 face) to 68 s (7 faces) on 16 vCPUs, summing to 2.8 min.", "r²SCAN relaxation in a fixed cell, 3 runs (spin-polarised, cell with vacuum): from 32 s (24 atoms, 81 k-points, 6 steps) to 7.7 min (48 atoms, 36 k-points, 7 steps) on 16 vCPUs, summing to 11 min.", "r²SCAN single point, 2 runs (spin-polarised, cell with vacuum): 30 s (24 atoms, 169 k-points) and 2.1 min (32 atoms, 117 k-points) on 16 vCPUs (AMD EPYC).", "r²SCAN single point, 3 runs (8 atoms, spin-polarised): from 31 s (2,704 k-points) to 91 s (2,652 k-points) on 4 vCPUs (AMD EPYC), summing to 3.3 min.", "r²SCAN relaxation in a fixed cell (48 atoms, 36 k-points, spin-polarised, cell with vacuum, 10 steps): 31 min on 16 vCPUs (AMD EPYC).", "r²SCAN single point, 2 runs (48 atoms, 78 k-points, spin-polarised, cell with vacuum): 14 to 19 min each on 16 vCPUs (AMD EPYC).", "Together these used 22 vCPU-hours.", "These runs were for 4 cuts of its faces together."]}}